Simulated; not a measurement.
{"formula": "Ca3SbP", "space_group": "C2/m", "property": "effective masses", "method": {"name": "r²SCAN+rVV10 without spin–orbit coupling or phonons, as the bare bands' conductivity masses, averaged over each edge's carriers at 300 K", "program": "The DFT code and BoltzTraP2 26.3.1", "known_error": "In our tests against HSE06 with spin–orbit coupling, r²SCAN's mean masses were 8% off for the electrons of 12 semiconductors and 13% off for the holes of nine, which were mostly too light."}, "notes": ["A carrier's mass is the harmonic mean over directions.", "The distance to the next band is the least at one k-point, among the states within 0.1 eV of the edge.", "Spin–orbit coupling on its heavy atoms can change the masses markedly.", "Coordinates of k are in the reciprocal axes of the conventional cell.", "The remaining notes are on the crystal's structure and ground state.", "Without spin–orbit coupling, a narrow gap in r²SCAN+rVV10 of a compound of Sb, Te, Hg or Tl can be too wide as well as too narrow."], "caution": "The crystal's structure or ground state is in some doubt; see the notes after the results.", "structure": {"cell": {"a": 15.674, "b": 4.738, "c": 8.159, "beta": 112.72}, "sites": [["Ca", "2a", 0, 0, 0], ["Ca", "2c", 0, 0, 0.5], ["Ca", "4i", 0.2533, 0, 0.3198], ["Ca", "4i", 0.3567, 0, 0.041], ["Sb", "4i", 0.4081, 0, 0.7066], ["P", "4i", 0.1639, 0, 0.8139]], "relaxed_in": "r²SCAN+rVV10", "starting_structure": "a calculated one from the Alexandria database"}, "values": {"electron_mass_mₑ": 1.0, "electron_masses_by_direction_mₑ": {"along c": 0.67, "along b": 0.75, "normal to the bc plane": 6.3}, "electron_density_of_states_mass_mₑ": 1.9, "effective_density_of_conduction_states_at_300_K_per_cm3": 6.3e+19, "conduction_bottom_at": "zone-boundary point k = (0.5, 0.5, −0.5)", "distance_to_the_next_conduction_band_eV": 0.29, "hole_mass_mₑ": 0.36, "hole_masses_by_direction_mₑ": {"normal to the bc plane": 0.19, "along c": 0.59, "along b": 0.8}, "hole_density_of_states_mass_mₑ": 0.42, "effective_density_of_valence_states_at_300_K_per_cm3": 6.8e+18, "valence_top_at": "Γ", "distance_to_the_next_valence_band_eV": 0.58}, "ground_state": {"method": "r²SCAN+rVV10", "program": "dft", "energy_above_hull_meV_per_atom": 47, "magnetic_order": "none"}, "notes_on_the_results": {"notes": ["The remaining notes are on the crystal's structure and ground state.", "The crystal lies 47 meV per atom above another structure of this formula, one from Alexandria in space group Pnma."]}, "run_times": {"this_property": ["r²SCAN+rVV10 single point with band energies, 6 runs (10 atoms, 36 k-points): from 5 s (bands at 263 k-points) to 23 s (bands at 320 k-points) on 16 vCPUs, summing to 80 s.", "BoltzTraP2, band interpolation and Boltzmann transport (10 atoms, 3 bands, 650 irreducible k-points): 23 s on 4 vCPUs (AMD EPYC).", "Together these used 23 vCPU-minutes."]}}